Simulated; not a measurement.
{"formula": "RbBa2OsO6", "space_group": "P2_1/c", "property": "magnetic ground state among collinear orders", "method": {"name": "r²SCAN", "program": "dft", "known_error": "On oxides and halides that come out as metals without a U in our tests, it told rightly whether a magnet has a net moment or is an antiferromagnet in 25 of 44, and gave moments to 32 of 38 that have no magnetic order. Its competing phases and elements may have used any of our builds. Put on one zero, their energies agreed within 0.13 meV per atom in nine of ten, but about one magnetic run in fifty ended in another state."}, "notes": ["The moments are spins alone, and a site's is that within a sphere whose radius is about 0.4 of its atom's shortest bond. That holds only a third to three quarters of a 4d or 5d ion's spin.", "A label such as O2 counts that element's sites, in the structure's order.", "The values with spin–orbit coupling rest on a further run, with no atom moved and the spins started along c. All the others leave it out.", "The polarisation is averaged over about 0.1 eV.", "Without a U, r²SCAN can turn an insulating oxide or halide with moments into a metal.", "The magnetic orders were compared without spin–orbit coupling, which is strong on Os, and can change which is lowest.", "r²SCAN can give a metal moments that are too large, or that the real one lacks, and can choose the wrong order."], "caution": "Some of these results are doubtful; see the notes after them.", "values": {"magnetic_order": "ferromagnetic", "kind_of_order_is_decided_in_this_method": false, "net_moment_μB_per_formula_unit": 1.0, "magnetisation_T": 0.068, "site_moments_μB": {"Os": 0.41, "O2": 0.07, "O3": 0.06}, "spin_polarisation_at_fermi_level_percent": 100, "whole_band_gap_of_the_insulating_spin_eV": 1.48, "with_spin_orbit": {"sizes_of_spin_moments_μB": {"Os": 0.38}, "net_spin_moment_μB_per_formula_unit": 0.93}, "without_it_on_the_same_k_points": {"sizes_of_spin_moments_μB": {"Os": 0.41}, "net_spin_moment_μB_per_formula_unit": 1.0}, "list_of_orders": [{"order": "parallel spins", "energy_meV_per_magnetic_atom": 0}, {"order": "spins opposed in all of the Os–Os pairs at 5.99 Å, all at 6.22 Å and none at 6.52 Å", "energy_meV_per_magnetic_atom": 0.4}, {"order": "spins opposed in none of the Os–Os pairs at 5.99 Å, half at 6.22 Å and none at 6.52 Å", "energy_meV_per_magnetic_atom": 2.6}, {"order": "spins opposed in all of the Os–Os pairs at 5.99 Å, half at 6.22 Å and none at 6.52 Å", "energy_meV_per_magnetic_atom": 2.7}]}, "structure": {"cell": {"a": 5.988, "b": 6.521, "c": 10.59, "beta": 124.01}, "sites": [["Rb", "2a", 0, 0, 0], ["Ba", "4e", 0.2295, 0.0547, 0.7441], ["Os", "2d", 0.5, 0, 0.5], ["O", "4e", 0.2086, 0.1517, 0.466], ["O", "4e", 0.2786, 0.7393, 0.923], ["O", "4e", 0.4036, 0.0659, 0.3003]], "relaxed_in": "r²SCAN", "starting_structure": "a calculated one from the Alexandria database"}, "ground_state": {"method": "r²SCAN", "program": "dft", "energy_above_hull_meV_per_atom": 37}, "notes_on_the_results": {"notes": ["By their coarse meshes of k-points, the list's energies can be several meV off.", "The magnetic order is undecided, since the lowest states are too close to rank with confidence. One of them has opposed spins and no net moment, and the values are for another.", "This is the lowest state found from nine collinear starts. The list's distances and energies, per Os, are from rougher runs with fewer k-points, on the structure relaxed from parallel spins. With the two compared states relaxed and with the full k-points, the best other state lies 0.6 meV per Os higher. The list leaves out further states, from +3.9 up.", "It is a half-metal, with its gap in the minority spin."]}}